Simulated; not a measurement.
{"step": "TiCl4* + SiI3* → TiCl3* + SiClI3*", "face": "Ti₅Si₃(0001)", "about": "Part of a network of reactions for the thermal atomic layer deposition of Ti5Si3 on itself. The slab was cut from the crystal at rev-vdW-DF2's lattice (a = 7.444, c = 5.105 Å), and is 7.7 Å thick, with its lowest 53% of atoms held and Si and Ti outermost. In rev-vdW-DF2 it had the lowest surface energy of 13 endings of 3 low-index faces that aren't polar, each in its smallest cell, at chemical potentials midway between those of the film's equilibria with its two neighbouring solids. It's a magnet in rev-vdW-DF2, with up to 0.3 μB on an atom, and the learned potentials that proposed its structures take no spin. In rev-vdW-DF2's tests of this slab with Cl, CO and an adatom, a finer k-mesh than the energies' moved an energy of adsorption by up to 0.005 eV (0.2%), and more held layers by 0.08 eV (3.8%), where the percentages are of those energies' mean size. The moments lie in the slab's held underside, and the calculated crystal has none. They vary by a few μB a cell with the method and the k-mesh, at little cost in energy. r²SCAN+rVV10 would make the clean slab a stronger magnet, and 10 meV an atom lower than without spin, but that state isn't used.", "method": "Plane-wave PAW DFT in our DFT code. rev-vdW-DF2 made the structures and vibrations, from starts that learned potentials proposed, and r²SCAN+rVV10, optB88-vdW and RPBE are single points on those structures. optB88-vdW is close kin to rev-vdW-DF2, so their agreement shows little, and RPBE has no dispersion, so it binds large fragments too weakly. A star marks what is adsorbed. Each fragment is alone in its cell on a clean face, where a film that grows is crowded and rough. Energies are electronic, with no zero-point energy unless they say so. The slab is Ti54Si36, with its lowest 48 atoms held, in a cell of 1.44 nm² by 25 Å, with a dipole correction. Its k-mesh is 2×2 shifted for structures and 3×3 shifted for energies, which are extrapolated from a Gaussian smearing of 0.2 eV. Each energy had a search for lower electronic states. rev-vdW-DF2's also tested for a magnet, and the other methods have spin only where it found one. Wavenumbers are with the slab held still, so by the reduced mass the stretch of a bond to one of its atoms is too low, by up to about half where that atom is much the lighter. Reactants and products are each at their lowest found, and apart, from runs that aren't among those timed here. For a metal complex that any cycle doses, a whole silane, H2, O2, O3 and N2O, that is only among the forms in which it lands from the gas. Atoms count as bonded within 1.22 times the sum of their covalent radii plus 0.1 Å, and hollows of different stacking aren't told apart.", "search": "The learned potential PET-MAD began 36 scans and 80 guesses with the bonds half made, and refined the lowest. DFT tried 1 of the lowest paths, and a lower one may exist. Moves between sites and conformers are taken to be faster than the step. One calculator jumped between all these structures, which is the likely cause of any warning on its trajectory's energy.", "known_errors": ["Against 15 barriers of small molecules on Ru, Rh, Ir and NiAl, derived from measurements (three are those of functionals that match molecular beams, one of them RPBE), the mean absolute error was 0.41 eV (46% of the mean size) in rev-vdW-DF2, 0.50 (55%) in r²SCAN+rVV10, 0.35 (39%) in optB88-vdW and 0.16 (18%) in RPBE. On average rev-vdW-DF2 put the 7 from the gas 0.56 eV (77%) too low, the 5 splittings on the surface 0.29 eV (31%) too low and the 3 recombinations 0.28 eV (22%) too high. In rev-vdW-DF2, 29 differences between them of over 0.2 eV (0.87 on average) were 58% off, and 86% had the right sign. So rev-vdW-DF2 missed our pass mark (0.2 eV and 25%, with differences under 50% off and 85% right in sign). RPBE met it. Trends between faces are barely tested. No measured case had a halogen, a precursor or a large ligand, or was on Mo or a silicide.", "In all 26 whole reactions that were checked against tabulated enthalpies (of metal halides, carbonyls and RuO₄), all four methods put the way from the gaseous precursor to the film too far uphill, by a mean 1.6 to 1.9 eV a molecule (47% to 57% of the mean size). Their spread doesn't show this error, and how it's shared among the steps is unknown.", "A random 162 steps were searched again on PET-MAD alone, about three times as hard and from another seed. In rev-vdW-DF2 its top was over 0.1 eV lower (about 14% of a typical barrier) in 24, and that much higher in 11. Only 10 of the lower ones were converged saddles that lead to the products, and those were at most 0.5 eV lower.", "As a test of the program alone, VASP made r²SCAN+rVV10 single points on the same structures for 1099 steps of smaller fragments without spin. Its barriers differed from our DFT code's by a mean 0.004 eV (0.6% of their mean size), and by at most 0.03."], "outcome": "On the lowest proposed path DFT couldn't converge this step's saddle, so the barrier is only an estimate, which may be too high or too low. The top is no stationary point: DFT relaxed it with its reacting coordinates held where PET-MAD's path was highest, and with springs on any other bond within the adsorbate that was about to part. Its distances from the slab were held too, as a first relaxation slid away from that point or was otherwise unsound. ", "reaction_energy_eV": {"rev-vdW-DF2": 1.22, "r²SCAN+rVV10": 1.4, "optB88-vdW": 1.18, "RPBE": 1.04, "range": "0.36 eV, 30% of their mean size (0.22 eV without RPBE)", "signs": "agree"}, "in_rev-vdW-DF2": {"apart": {"TiCl4*": "Ti to 1 Si and 2 Ti; Cl to 1 Ti (×3)", "SiI3*": "I to 1 Ti (×3); Si to 3 Ti", "TiCl3*": "Ti to 3 Si and 4 Ti; Cl to 1 Ti (×3)", "SiClI3*": "I to 1 Ti (×3)"}, "at_the_top": {"bonds_to_the_slab_Å": {"Ti1–Ti(s)": [2.77, 2.97], "Cl2–Ti(s)": [2.53], "Cl3–Ti(s)": [2.59], "Si7–Ti(s)": [2.6], "Si7–Si(s)": [2.82], "I8–Ti(s)": [2.68, 2.98], "I8–Si(s)": [3.1], "I9–Ti(s)": [2.81]}, "own_bonds_Å": {"Ti1–Cl2": 2.29, "Ti1–Cl3": 2.27, "Ti1–Cl4": 2.21, "Cl5–Si7": 2.09, "I6–Si7": 2.54, "Si7–I8": 3.01, "Si7–I9": 2.81}, "bader_charge_e": -1.62, "bader_charges_e": {"Ti1": 1.23, "Cl2": -0.64, "Cl3": -0.62, "Cl4": -0.55, "Cl5": -0.77, "I6": -0.4, "Si7": 0.96, "I8": -0.42, "I9": -0.41}, "work_function_eV": {"clean": 4.54, "with_it": 5.03}, "d_band_centre_of_the_bonded_atoms_when_clean_eV": 0.95, "moment_of_the_cell_μB": {"clean": 2.07, "with_it": 1.97}, "largest_move_of_a_slab_atom_Å": 0.35, "wavenumbers_cm-1": "16i 22 26 33 47 54 64 71 73 76 77 86 95 105 119 131 140 149 154 164 178 187 308 316 413 421 477"}}, "notes": ["SiClI3* is taken as it lands from the gas, with no full bond from its Si to the slab. A form with one may be much lower, and may be the one in which it lands on another face."], "doubts": ["Some of these results are doubtful; see the notes after them."], "notes_on_the_results": {"doubts": ["TiCl4* has no spin in r²SCAN+rVV10, which would make the slab a stronger magnet. Its energy includes rev-vdW-DF2's change with spin less the clean slab's, of -0.01 eV.", "TiCl4* had the program's warning on its electronic state: unconfirmed state.", "SiI3* has no spin in r²SCAN+rVV10, which would make the slab a stronger magnet. Its energy includes rev-vdW-DF2's change with spin less the clean slab's, of -0.01 eV.", "SiI3* had the program's warning on its electronic state: unconfirmed state.", "TiCl3* has no spin in r²SCAN+rVV10, which would make the slab a stronger magnet. Its energy includes rev-vdW-DF2's change with spin less the clean slab's, of -0.03 eV.", "TiCl3* had the program's warning on its electronic state: changed order, unconfirmed state.", "SiClI3* has no spin in r²SCAN+rVV10, which would make the slab a stronger magnet. Its energy includes rev-vdW-DF2's change with spin less the clean slab's, of 0.00 eV.", "SiClI3* had the program's warning on its electronic state: unconfirmed state.", "SiClI3* has a pose 1.11 eV lower in rev-vdW-DF2 that counts as broken, though its Si–I distance is only 3.16 Å, so its energy depends on where a bond is taken to end.", "The top has no spin in r²SCAN+rVV10, which would make the slab a stronger magnet. Its energy includes rev-vdW-DF2's change with spin less the clean slab's, of -0.02 eV.", "The top had the program's warning on its electronic state: unconfirmed state."]}, "run_times": ["a search for a fragment's poses with the learned potential PET-MAD (95 atoms): 1,214 s on 16 vCPUs (AMD EPYC).", "a search for a step's saddles with the learned potential PET-MAD (99 atoms): 2,964 s on 16 vCPUs (Intel Xeon).", "rev-vdW-DF2 search for a saddle and its ends in our DFT code, with the learned potential PET-MAD choosing the steps (99 atoms): 4,622 s on 16 vCPUs (Intel Xeon).", "rev-vdW-DF2 relaxation of a slab in our DFT code (90 atoms): 360 s on 16 vCPUs (AMD EPYC).", "rev-vdW-DF2 single point on a slab in our DFT code, with a search for lower electronic states, 5 runs (90 to 99 atoms): 38 to 9,352 s each on 16 vCPUs (AMD EPYC, Intel Xeon).", "r²SCAN+rVV10 single point on a slab in our DFT code, with a search for lower electronic states, 2 runs (90 to 99 atoms): 331 to 334 s each on 16 vCPUs (Intel Xeon).", "optB88-vdW single point on a slab in our DFT code, with a search for lower electronic states, 2 runs (90 to 99 atoms): 889 to 1,058 s each on 16 vCPUs (AMD EPYC).", "RPBE single point on a slab in our DFT code, with a search for lower electronic states, 2 runs (90 to 99 atoms): 1,175 to 2,565 s each on 16 vCPUs (AMD EPYC, Intel Xeon).", "rev-vdW-DF2 relaxation of a held top in our DFT code, with the learned potential PET-MAD choosing the steps (99 atoms): 715 s on 16 vCPUs (Intel Xeon).", "rev-vdW-DF2 force constants of an adsorbate by finite differences in our DFT code, 2 runs (99 atoms): 893 to 1,537 s each on 16 vCPUs (AMD EPYC)."]}